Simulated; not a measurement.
{"formula": "MgGeN2", "space_group": "Cm", "property": "doping limits", "method": {"name": "r²SCAN supercells of the charged native defects, at one k-point, corrected for their size, and set against HSE06's band edges", "program": "VASP 6.6.1, with our DFT code for the band edges and the permittivity, and pydefect 0.10.1 for the correction", "known_error": "Where two crystals' limits differed by 0.75 eV or more, the one with the lower value had reached the higher measured carrier density in 26 of 26 p-type pairs, mostly against three oxides, and 36 of 47 n-type ones, and in wide gaps the limits can be too hopeful by 0.7 eV or more."}, "notes": ["The limits are from vacancies of Mg, Ge and N; interstitial Mg, Ge and N; the antisites N on Mg, N on Ge, Mg on N, Ge on N, Ge on Mg and Mg on Ge. Of the sites of N, only three were calculated. Net charges are in brackets, with any spin. With its electrons paired, each is taken at its usual charges, or, if it has none, at growing charges of both signs, up to one that is too great for it, and beyond 4 only as far as its ions' full charges lead. Unpaired electrons are tried where one of those states has a level for them. A listed state needn't be the defect's stable one anywhere in the gap, and at a high charge may include carriers that the host traps beside it. The supercell has 80 atoms, and its images lie 10.5 Å apart. There, at one mean-value k-point, away from Γ, VASP relaxed 179 defect structures with PBEsol, and then, with r²SCAN, each defect's best at each charge that it held. A relaxation stops, often at its first step in the second functional, once it is predicted to gain under 4 meV more in the first or 8 meV in the second, and that gain is counted. One that runs out of steps may have up to 50 meV left. The size correction (after Kumagai and Oba) uses a static permittivity of 7.8 to 10.1 by axis.", "A limit is the Fermi level at which the first of these native defects costs nothing, and says nothing of whether a dopant dissolves or is shallow.", "The remaining notes are on the crystal's structure and ground state.", "The gap in r²SCAN is typically 20 to 30% too narrow, by our tests."], "structure": {"cell": {"a": 10.547, "b": 3.149, "c": 5.738, "beta": 98.56}, "sites": [["Mg", "2a", 0, 0, 0], ["Mg", "2a", 0.2491, 0, 0.7536], ["Ge", "2a", 0.4955, 0, 0.5144], ["Ge", "2a", 0.7463, 0, 0.2661], ["N", "2a", 0.2004, 0, 0.0944], ["N", "2a", 0.4428, 0, 0.7956], ["N", "2a", 0.6728, 0, 0.5405], ["N", "2a", 0.9296, 0, 0.3325]], "relaxed_in": "r²SCAN", "starting_structure": "a calculated one from the Alexandria database"}, "values": {"host_band_gap_eV": 2.76, "p_type_limit_above_valence_band_eV": 0.87, "n_type_limit_below_conduction_band_eV": 0.42, "growth_for_these_limits": "the one that needs the least gas"}, "ground_state": {"method": "r²SCAN", "program": "our DFT code", "energy_above_hull_meV_per_atom": 99, "magnetic_order": "none"}, "notes_on_the_results": {"notes": ["Aligned by the mean electrostatic potential, HSE06's valence-band top lies 0.62 eV below r²SCAN's, and its conduction-band bottom 0.19 eV above r²SCAN's, whose gap is 1.94 eV with the supercell's settings. The chemical potentials are bounded by the crystal's competing phases, calculated in our DFT code with r²SCAN at 0 K, and by N₂ at 1000 K and 1 bar, with free energies from CODATA and the NIST-JANAF tables. Any lower form of its own formula is ignored.", "p-type limit: 0.87 eV, counted from the valence-band top into the gap. With the Fermi level there, Ge on Mg (2+) costs nothing. This is with chemical potentials, counted from the elements at 0 K, of −1.03 eV for Mg, 0.00 eV for Ge and −0.75 eV for N, in equilibrium with elemental Ge and solid Mg₃N₂ from the Materials Project. By these energies the crystal can't form from N₂ at 1000 K and 1 bar (−1.03 eV for N), so the growth that needs the least of that gas is taken, whether or not it is the best. For p-type doping it is usually the worst.", "In that growth, with the Fermi level at the valence-band top, the formation energies, in the order in which the donors would pin it, are −1.73 eV for Ge on Mg (2+), −0.21 eV for the N vacancy (+), 0.59 eV for interstitial Mg (2+), 1.19 eV for Mg on N (3+), 2.62 eV for Ge on N (4+, spin 1/2), 3.45 eV for Mg on N (5+), 3.46 eV for Ge on N (5+), 2.12 eV for Ge on N (3+), 3.17 eV for interstitial Ge (4+), 0.95 eV for Ge on Mg (+, spin 1/2), 3.29 eV for interstitial N (3+), 2.35 eV for Ge on N (2+, spin 1/2), 3.83 eV for interstitial Ge (3+, spin 1/2), 2.61 eV for Mg on N (2+, spin 1/2), 2.72 eV for interstitial N (2+, spin 1/2), 4.02 eV for interstitial Ge (2+), 6.63 eV for N on Mg (3+), 6.11 eV for N on Mg (2+, spin 1/2), 3.28 eV for interstitial N (+), 3.36 eV for Ge on N (+), 3.63 eV for Mg on N (+), 3.91 eV for N on Mg (+), 5.64 eV for N on Ge (+) and 6.16 eV for interstitial Ge (+, spin 1/2). Where a defect costs more at a greater charge, by these energies it never takes that charge with the Fermi level in the gap. Ge on Mg (2+) has 4 N at 1.86 to 2.01 Å, where Mg had 4 N at 2.00 to 2.15 Å.", "n-type limit: 0.42 eV, counted from the conduction-band bottom into the gap. With the Fermi level there, Mg on Ge (2−) costs nothing. This is in the same growth.", "In that growth, with the Fermi level at the conduction-band bottom, the formation energies, in the order in which the acceptors would pin it, are −0.84 eV for Mg on Ge (2−), 4.85 eV for the Ge vacancy (4−), 1.22 eV for the N vacancy (−), 2.63 eV for the Mg vacancy (2−), 4.59 eV for the Ge vacancy (3−, spin 1/2), 1.53 eV for Mg on Ge (−, spin 1/2), 6.12 eV for interstitial N (3−), 6.31 eV for Ge on N (3−), 7.13 eV for N on Ge (3−), 9.53 eV for N on Mg (4−, spin 1/2), 12.35 eV for N on Mg (5−), 7.54 eV for N on Mg (3−), 8.30 eV for Mg on N (3−), 5.57 eV for interstitial N (2−, spin 1/2), 6.03 eV for N on Ge (2−, spin 1/2), 3.05 eV for interstitial N (−), 6.62 eV for N on Mg (2−, spin 1/2), 3.61 eV for the Mg vacancy (−, spin 1/2), 7.24 eV for Mg on N (2−, spin 1/2), 3.63 eV for Ge on N (−), 5.24 eV for N on Ge (−), 5.60 eV for N on Mg (−) and 6.40 eV for Mg on N (−). Where a defect costs more at a greater charge, by these energies it never takes that charge with the Fermi level in the gap. Mg on Ge (2−) has 4 N at 2.01 to 2.05 Å, where Ge had 4 N at 1.86 to 1.91 Å.", "HSE06 often falls short in a gap this wide. DD-RSH-CAM, a hybrid whose exact exchange follows the crystal's screening in r²SCAN, puts the band edges 3.4 eV apart, by our DFT code and without spin–orbit coupling. With its edges in place of HSE06's, the same defects would give a p-type limit of 1.36 eV and an n-type limit of 0.56 eV. In our tests on four oxides and nitrides, published n-type limits lay within about 0.2 eV of DD-RSH-CAM's, and three p-type ones between the two hybrids'.", "The N vacancy (3+), the N vacancy (2+), N on Ge (3+), N on Ge (2+), Mg on N (4+), Ge on N (7+) and Ge on N (6+) are left out, since each doesn't hold that charge here, and takes electrons from the valence band or from distant atoms. The N vacancy (3−), the N vacancy (2−), N on Ge (5−), N on Ge (4−) and Ge on N (2−) are left out, since each doesn't hold that charge here, and gives electrons to the conduction band or to distant atoms. Whether a defect holds a charge was tested only in PBEsol or r²SCAN, so a state that is left out might be held with the Fermi level between r²SCAN's band edge and HSE06's. A hole or an electron in a wide orbital that is made of a band's own states is taken to move with that band's edge from r²SCAN to HSE06. The formation energies above include that change, which is 0.19 eV for Ge on Mg (+, spin 1/2) and 0.62 eV for Mg on Ge (−, spin 1/2).", "The remaining notes are on the crystal's structure and ground state.", "The crystal lies 99 meV per atom above another structure of this formula, one from the Materials Project in space group Pna2_1."]}, "run_times": {"this_property": ["Our DFT code, r²SCAN single point (8 atoms, 96 k-points): 9 s on 4 vCPUs (Intel Xeon).", "Our DFT code, HSE06 single point with band energies (8 atoms, 96 k-points, bands at 2 k-points): 14 min on 16 vCPUs (Intel Xeon).", "Our DFT code, r²SCAN single point with band energies (8 atoms, 225 k-points, bands at 4 k-points): 12 s on 4 vCPUs (Intel Xeon).", "Our DFT code, r²SCAN DFPT Γ-point phonons, permittivity and Born charges with their ground state (8 atoms, 160 k-points, further k-points of its own for the field's response): 42 s on 16 vCPUs (Intel Xeon).", "pydefect, finite-size charge corrections, 227 runs: 1 to 4 s each on 4 vCPUs, summing to 7.8 min.", "Our DFT code, r²SCAN DFPT permittivity and Born charges with their ground state (8 atoms, 160 k-points, further k-points of its own for the field's response): 24 s on 16 vCPUs (AMD EPYC).", "Our DFT code, RPA@r²SCAN dielectric matrix at one q-point with its ground state (8 atoms, 9 k-points, 846 empty bands, 150 eV screening cutoff): 16 s on 4 vCPUs (Intel Xeon).", "Our DFT code, DD-RSH-CAM single point (8 atoms, 96 k-points): 13 min on 16 vCPUs (Intel Xeon).", "Our DFT code, DD-RSH-CAM's screened stand-in single point with band energies (8 atoms, 96 k-points, bands at 2 k-points): 12 min on 16 vCPUs (Intel Xeon).", "Its runs, timed or not, include those on the perfect crystal, and any on an element, but not those behind its hull of competing phases."]}}